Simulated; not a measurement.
{"pair": "Zn–Cs", "atomic_numbers": [30, 55], "series": ["Short-range repulsion between Zn and another atom", "Short-range repulsion between Cs and another atom"], "about": "The energy of two neutral atoms as they're pushed together, over that of the separate atoms in the same method. It sets how an ion scatters and slows in plasma etching, sputtering and implantation. Each value is that of the lowest electronic state found with the nuclei at rest. A real collision can be too fast to stay in that state, and can eject electrons, and in a solid the neighbours change the last few eV.", "method": "All-electron calculations in PySCF, spin-unrestricted, with scalar relativity (spin-free X2C), Gaussian nuclei, density fitting and no spin–orbit coupling. The basis is Dyall's uncontracted all-electron triple-zeta one, to which we added even-tempered diffuse functions, and d and f functions in its gaps. It has no counterpoise correction. Of the functionals, r²SCAN is the main one, and only ωB97M-V has a term for dispersion.", "search": "At each distance r²SCAN searched the spins and the numbers of filled σ, π, δ and φ orbitals, in the like double-zeta basis, with real orbitals and the symmetry C2v. It moved one electron at a time, tried the neighbouring distances' configurations and orbitals, and tried opposite spins on the two atoms. The other methods ranked up to twelve of its configurations within 2 eV of its lowest, in that basis. Its own lowest few and each of theirs were then run in the triple-zeta basis, where each method gives its lowest. They all start from r²SCAN's orbitals, so they can miss a state that it puts higher or lacks, as where Hartree–Fock would part the two spins further, or slide into another of the same symmetry. No solution's stability was tested, so one may be a saddle point, and too high. For each free atom, up to eight within 2 eV were run in every method. A d-block atom was also run from every high-spin filling of its s and d orbitals, and of their hybrids. Under about 100 eV, Hartree–Fock then made a like search of its own for the pair, and gives the lower of its two results. MP2 and CCSD(T) weren't run on that search's states.", "correlated_methods": "CCSD(T) is unrestricted MP2 in the triple-zeta basis, plus the difference between CCSD(T) and MP2 in the double-zeta one, without its highest empty orbitals. For the pair it's the lowest over the configurations that are lowest in r²SCAN, ωB97M-V or MP2. A run with an amplitude over 0.6 has broken down, and isn't counted, for the pair or for an atom. CCSD(T) also needs the same Hartree–Fock determinant in both bases. So under 100 eV it isn't given where a jump in the difference between their MP2 correlation energies suggests otherwise, as at about 0.2% of points. MP2 and CCSD(T) correlate the outer 21 of the 85 electrons, and are given only at distances where a gap still lies between those and the rest. In MP2 tests of four heavy pairs that freeze shallow shells, that raised the repulsion by up to 4% at 20 to 110 eV, and by up to 16% at a few eV.", "formulas": "ZBL, Kr–C and Molière aren't calculations of this pair. They're the general screened Coulomb formulas that simulators of sputtering and implantation use, with the last two on Firsov's screening length, as in SDTrimSP's manual (Mutzke et al., report IPP 2019-02).", "numerical_checks": "A sample of 89 pairs was searched again, about twice as widely. Atoms with open d shells are the hardest to search, and there is one such atom in 39 of those pairs, and two in 14. Of the sample's 1845 distances, the second search was over 0.05 eV lower at 5 (at worst by 0.08 eV, for Mg–La at 2.2 Å, or 4% of its energy of 2.11 eV), and the first at 4 (at worst by 0.12 eV, for Br–Zr at 2 Å, or 7.1% of its energy of -1.67 eV). At 24 test geometries of 12 pairs, a much finer grid, exact integrals on the same density, and dropping fewer nearly dependent functions each moved r²SCAN's repulsion by at most 0.004 eV, and at most 0.7%.", "lab_check": "This sort of pair hasn't been checked against measurements, which we have only for pairs of noble gases. Pairs of noble gases missed our check against 26 curves of 14 pairs, which were fitted to the scattering of fast beams between 1954 and 1974, and mostly come from one review (Leonas, Sov. Phys. Usp. 15, 266 (1973)). At the middles of those curves, from 0.4 to 78 eV, r²SCAN's closest approach is off by a mean 5.4% (the mark was 5%, the signed mean is +3.7% and the worst 13%), CCSD(T)'s by 5.4% and the ZBL formula's by 9.7%. In its changes between pairs, of a mean 0.61 Å, r²SCAN is off by 21% (the mark was a third), with the right sign in 219 of the 222 over 0.1 Å.", "free_atoms_in_r²SCAN": {"Zn": {"spin": 0, "highest_filled_level_eV": -6.22}, "Cs": {"spin": 1, "highest_filled_level_eV": -2.32}}, "energies_eV": [{"distance_Å": 0.3, "r²SCAN": 9809.6, "LDA": 9784.7, "PBE0": 9803.9, "ωB97M-V": 9809.6, "Hartree–Fock": 9821.7, "ZBL": 10187.0, "Kr–C": 9700.1, "Molière": 10276.4}, {"distance_Å": 0.35, "r²SCAN": 6614.2, "LDA": 6593.4, "PBE0": 6610.3, "ωB97M-V": 6615.3, "Hartree–Fock": 6627.3, "ZBL": 6830.7, "Kr–C": 6497.7, "Molière": 7198.6}, {"distance_Å": 0.4, "r²SCAN": 4644.6, "LDA": 4627.5, "PBE0": 4642.2, "ωB97M-V": 4646.5, "Hartree–Fock": 4659.4, "ZBL": 4740.2, "Kr–C": 4493.9, "Molière": 5200.8}, {"distance_Å": 0.45, "r²SCAN": 3267.1, "LDA": 3254.5, "PBE0": 3265.1, "ωB97M-V": 3268.9, "Hartree–Fock": 3275.3, "MP2": 3274.3, "CCSD(T)": 3274.2, "ZBL": 3381.1, "Kr–C": 3189.2, "Molière": 3840.9}, {"distance_Å": 0.5, "r²SCAN": 2345.7, "LDA": 2335.7, "PBE0": 2344.7, "ωB97M-V": 2347.8, "Hartree–Fock": 2353.8, "MP2": 2352.6, "CCSD(T)": 2352.4, "ZBL": 2466.3, "Kr–C": 2312.2, "Molière": 2882.9}, {"distance_Å": 0.6, "r²SCAN": 1305.2, "LDA": 1297.7, "PBE0": 1305.0, "ωB97M-V": 1307.7, "Hartree–Fock": 1314.4, "MP2": 1312.2, "CCSD(T)": 1312.5, "ZBL": 1382.6, "Kr–C": 1279.5, "Molière": 1680.7}, {"distance_Å": 0.7, "r²SCAN": 773.3, "LDA": 767.5, "PBE0": 773.3, "ωB97M-V": 775.4, "Hartree–Fock": 781.4, "MP2": 779.9, "CCSD(T)": 780.1, "ZBL": 816.9, "Kr–C": 746.4, "Molière": 1011.2}, {"distance_Å": 0.8, "r²SCAN": 467.0, "LDA": 462.6, "PBE0": 467.5, "ωB97M-V": 469.0, "Hartree–Fock": 474.5, "MP2": 472.2, "CCSD(T)": 472.7, "ZBL": 501.8, "Kr–C": 452.6, "Molière": 621.8}, {"distance_Å": 0.9, "r²SCAN": 284.3, "LDA": 280.9, "PBE0": 284.9, "ωB97M-V": 286.1, "Hartree–Fock": 290.4, "MP2": 287.7, "CCSD(T)": 288.3, "ZBL": 317.8, "Kr–C": 282.5, "Molière": 388.6}, {"distance_Å": 1.0, "r²SCAN": 177.6, "LDA": 175.0, "PBE0": 178.3, "ωB97M-V": 179.1, "Hartree–Fock": 182.4, "MP2": 179.8, "CCSD(T)": 180.3, "ZBL": 206.4, "Kr–C": 180.1, "Molière": 245.9}, {"distance_Å": 1.1, "r²SCAN": 114.8, "LDA": 112.8, "PBE0": 115.4, "ωB97M-V": 116.0, "Hartree–Fock": 118.8, "MP2": 116.3, "CCSD(T)": 116.7, "ZBL": 137.1, "Kr–C": 116.7, "Molière": 157.2}, {"distance_Å": 1.2, "r²SCAN": 76.5, "LDA": 74.83, "PBE0": 77.08, "ωB97M-V": 77.57, "Hartree–Fock": 80.02, "MP2": 77.53, "CCSD(T)": 77.93, "ZBL": 92.79, "Kr–C": 76.58, "Molière": 101.3}, {"distance_Å": 1.3, "r²SCAN": 52.14, "LDA": 50.73, "PBE0": 52.69, "ωB97M-V": 53.08, "Hartree–Fock": 55.33, "MP2": 52.9, "CCSD(T)": 53.33, "ZBL": 63.93, "Kr–C": 50.74, "Molière": 65.78}, {"distance_Å": 1.4, "r²SCAN": 36.1, "LDA": 34.89, "PBE0": 36.63, "ωB97M-V": 36.93, "Hartree–Fock": 39.04, "MP2": 36.69, "CCSD(T)": 37.14, "ZBL": 44.77, "Kr–C": 33.88, "Molière": 42.96}, {"distance_Å": 1.5, "r²SCAN": 25.31, "LDA": 24.27, "PBE0": 25.81, "ωB97M-V": 26.06, "Hartree–Fock": 28.05, "MP2": 25.82, "CCSD(T)": 26.25, "ZBL": 31.81, "Kr–C": 22.76, "Molière": 28.19}, {"distance_Å": 1.6, "r²SCAN": 17.97, "LDA": 17.08, "PBE0": 18.44, "ωB97M-V": 18.64, "Hartree–Fock": 20.53, "MP2": 18.45, "CCSD(T)": 18.83, "ZBL": 22.91, "Kr–C": 15.38, "Molière": 18.59}, {"distance_Å": 1.8, "r²SCAN": 9.433, "LDA": 8.796, "PBE0": 9.86, "ωB97M-V": 10.01, "Hartree–Fock": 11.71, "MP2": 9.954, "CCSD(T)": 10.21, "ZBL": 12.32, "Kr–C": 7.105, "Molière": 8.17}, {"distance_Å": 2.0, "r²SCAN": 5.23, "LDA": 4.778, "PBE0": 5.601, "ωB97M-V": 5.717, "Hartree–Fock": 7.122, "MP2": 5.788, "CCSD(T)": 5.936, "ZBL": 6.885, "Kr–C": 3.328, "Molière": 3.636}, {"distance_Å": 2.2, "r²SCAN": 3.017, "LDA": 2.701, "PBE0": 3.328, "ωB97M-V": 3.42, "Hartree–Fock": 4.568, "MP2": 3.554, "CCSD(T)": 3.643, "ZBL": 3.97, "Kr–C": 1.575, "Molière": 1.635}, {"distance_Å": 2.4, "r²SCAN": 1.779, "LDA": 1.567, "PBE0": 2.034, "ωB97M-V": 2.099, "Hartree–Fock": 3.033, "MP2": 2.256, "CCSD(T)": 2.319, "ZBL": 2.344, "Kr–C": 0.752, "Molière": 0.741}, {"distance_Å": 2.6, "r²SCAN": 1.07, "LDA": 0.943, "PBE0": 1.281, "ωB97M-V": 1.321, "Hartree–Fock": 2.071, "MP2": 1.462, "CCSD(T)": 1.53, "ZBL": 1.409, "Kr–C": 0.361, "Molière": 0.338}, {"distance_Å": 2.8, "r²SCAN": 0.676, "LDA": 0.473, "PBE0": 0.842, "ωB97M-V": 0.879, "Hartree–Fock": 1.393, "MP2": 0.877, "CCSD(T)": 0.928, "ZBL": 0.859, "Kr–C": 0.175, "Molière": 0.155}, {"distance_Å": 3.0, "r²SCAN": 0.405, "LDA": 0.158, "PBE0": 0.458, "ωB97M-V": 0.497, "Hartree–Fock": 0.917, "MP2": 0.506, "CCSD(T)": 0.54, "ZBL": 0.529, "Kr–C": 0.085, "Molière": 0.072}, {"distance_Å": 3.25, "r²SCAN": 0.127, "LDA": -0.059, "PBE0": 0.173, "ωB97M-V": 0.213, "Hartree–Fock": 0.54, "MP2": 0.234, "CCSD(T)": 0.251, "ZBL": 0.292, "Kr–C": 0.035, "Molière": 0.027}, {"distance_Å": 3.5, "r²SCAN": -0.018, "LDA": -0.157, "PBE0": 0.024, "ωB97M-V": 0.065, "Hartree–Fock": 0.318, "MP2": 0.09, "CCSD(T)": 0.097, "ZBL": 0.162, "Kr–C": 0.014, "Molière": 0.011}, {"distance_Å": 3.75, "r²SCAN": -0.085, "LDA": -0.19, "PBE0": -0.047, "ωB97M-V": -0.005, "Hartree–Fock": 0.19, "MP2": 0.019, "CCSD(T)": 0.02, "ZBL": 0.091, "Kr–C": 0.006, "Molière": 0.004}], "closest_approach": {"about": "The turning point of a head-on collision with that energy in the centre-of-mass frame, by interpolating each method's energies.", "values": [{"energy_eV": 1, "distance_Å": {"r²SCAN": 2.629, "LDA": 2.579, "PBE0": 2.722, "ωB97M-V": 2.741, "Hartree–Fock": 2.959, "MP2": 2.75, "CCSD(T)": 2.771, "ZBL": 2.738, "Kr–C": 2.323, "Molière": 2.324}, "formulas'_errors_in_%_of_r²SCAN's_distance": {"ZBL": 4.2, "Kr–C": -11.6, "Molière": -11.6}, "of_the_methods_but_Hartree–Fock": {"spread_in_%_of_r²SCAN's_distance": 7.3, "against_ZBL": "they disagree on the sign"}}, {"energy_eV": 3, "distance_Å": {"r²SCAN": 2.202, "LDA": 2.162, "PBE0": 2.241, "ωB97M-V": 2.253, "Hartree–Fock": 2.405, "MP2": 2.273, "CCSD(T)": 2.284, "ZBL": 2.305, "Kr–C": 2.028, "Molière": 2.048}, "formulas'_errors_in_%_of_r²SCAN's_distance": {"ZBL": 4.7, "Kr–C": -7.9, "Molière": -7.0}, "of_the_methods_but_Hartree–Fock": {"spread_in_%_of_r²SCAN's_distance": 5.5, "against_ZBL": "all stop the atoms closer together"}}, {"energy_eV": 10, "distance_Å": {"r²SCAN": 1.781, "LDA": 1.76, "PBE0": 1.795, "ωB97M-V": 1.8, "Hartree–Fock": 1.861, "MP2": 1.798, "CCSD(T)": 1.807, "ZBL": 1.87, "Kr–C": 1.711, "Molière": 1.751}, "formulas'_errors_in_%_of_r²SCAN's_distance": {"ZBL": 5.0, "Kr–C": -3.9, "Molière": -1.7}, "of_the_methods_but_Hartree–Fock": {"spread_in_%_of_r²SCAN's_distance": 2.7, "against_ZBL": "all stop the atoms closer together"}}, {"energy_eV": 30, "distance_Å": {"r²SCAN": 1.452, "LDA": 1.441, "PBE0": 1.457, "ωB97M-V": 1.459, "Hartree–Fock": 1.479, "MP2": 1.457, "CCSD(T)": 1.461, "ZBL": 1.518, "Kr–C": 1.43, "Molière": 1.485}, "formulas'_errors_in_%_of_r²SCAN's_distance": {"ZBL": 4.5, "Kr–C": -1.5, "Molière": 2.3}, "of_the_methods_but_Hartree–Fock": {"spread_in_%_of_r²SCAN's_distance": 1.4, "against_ZBL": "all stop the atoms closer together"}}, {"energy_eV": 100, "distance_Å": {"r²SCAN": 1.133, "LDA": 1.129, "PBE0": 1.135, "ωB97M-V": 1.136, "Hartree–Fock": 1.143, "MP2": 1.136, "CCSD(T)": 1.137, "ZBL": 1.18, "Kr–C": 1.136, "Molière": 1.203}, "formulas'_errors_in_%_of_r²SCAN's_distance": {"ZBL": 4.2, "Kr–C": 0.3, "Molière": 6.2}, "of_the_methods_but_Hartree–Fock": {"spread_in_%_of_r²SCAN's_distance": 0.8, "against_ZBL": "all stop the atoms closer together"}}, {"energy_eV": 300, "distance_Å": {"r²SCAN": 0.889, "LDA": 0.887, "PBE0": 0.889, "ωB97M-V": 0.89, "Hartree–Fock": 0.893, "MP2": 0.891, "CCSD(T)": 0.892, "ZBL": 0.913, "Kr–C": 0.887, "Molière": 0.956}, "formulas'_errors_in_%_of_r²SCAN's_distance": {"ZBL": 2.7, "Kr–C": -0.2, "Molière": 7.6}, "of_the_methods_but_Hartree–Fock": {"spread_in_%_of_r²SCAN's_distance": 0.6, "against_ZBL": "all stop the atoms closer together"}}, {"energy_eV": 1000, "distance_Å": {"r²SCAN": 0.65, "LDA": 0.649, "PBE0": 0.65, "ωB97M-V": 0.65, "Hartree–Fock": 0.652, "MP2": 0.651, "CCSD(T)": 0.651, "ZBL": 0.661, "Kr–C": 0.645, "Molière": 0.702}, "formulas'_errors_in_%_of_r²SCAN's_distance": {"ZBL": 1.6, "Kr–C": -0.8, "Molière": 8.0}, "of_the_methods_but_Hartree–Fock": {"spread_in_%_of_r²SCAN's_distance": 0.4, "against_ZBL": "all stop the atoms closer together"}}, {"energy_eV": 3000, "distance_Å": {"r²SCAN": 0.4626, "LDA": 0.462, "PBE0": 0.4625, "ωB97M-V": 0.4627, "Hartree–Fock": 0.463, "MP2": 0.4628, "CCSD(T)": 0.4628, "ZBL": 0.4686, "Kr–C": 0.4593, "Molière": 0.4929}, "formulas'_errors_in_%_of_r²SCAN's_distance": {"ZBL": 1.3, "Kr–C": -0.7, "Molière": 6.6}, "of_the_methods_but_Hartree–Fock": {"spread_in_%_of_r²SCAN's_distance": 0.2, "against_ZBL": "all stop the atoms closer together"}}]}, "momentum_transfer_cross_section": {"about": "The classical scattering integral of 1 − cos θ over the impact area, at that energy in the centre-of-mass frame, by our own quadrature. A calculated curve counts only where it's positive, so the pair's attraction is left out. The nuclear stopping is the energy that the moving atom loses to one at rest, integrated over the impact area, and so is that area times half its loss in a head-on collision. It's for the elements' mean masses, and leaves out electronic stopping.", "values": [{"energy_eV": 100, "area_Å²": {"r²SCAN": 4.68, "LDA": 4.63, "PBE0": 4.69, "ωB97M-V": 4.7, "Hartree–Fock": 4.76, "MP2": 4.69, "CCSD(T)": 4.71, "ZBL": 5.09, "Kr–C": 4.67, "Molière": 5.16}, "formulas'_errors_in_%_of_r²SCAN's_area": {"ZBL": 8.8, "Kr–C": -0.1, "Molière": 10.4}, "nuclear_stopping": {"Zn on Cs": {"energy_in_the_laboratory_eV": 149, "eV_Å²": {"r²SCAN": 308.0, "ZBL": 336.0}}, "Cs on Zn": {"energy_in_the_laboratory_eV": 303, "eV_Å²": {"r²SCAN": 627.0, "ZBL": 682.0}}}}, {"energy_eV": 300, "area_Å²": {"r²SCAN": 2.91, "LDA": 2.89, "PBE0": 2.91, "ωB97M-V": 2.92, "Hartree–Fock": 2.94, "MP2": 2.92, "CCSD(T)": 2.92, "ZBL": 3.12, "Kr–C": 2.93, "Molière": 3.36}, "formulas'_errors_in_%_of_r²SCAN's_area": {"ZBL": 7.1, "Kr–C": 0.8, "Molière": 15.6}, "nuclear_stopping": {"Zn on Cs": {"energy_in_the_laboratory_eV": 448, "eV_Å²": {"r²SCAN": 575.0, "ZBL": 616.0}}, "Cs on Zn": {"energy_in_the_laboratory_eV": 910, "eV_Å²": {"r²SCAN": 1170.0, "ZBL": 1250.0}}}}, {"energy_eV": 1000, "area_Å²": {"r²SCAN": 1.63, "LDA": 1.63, "PBE0": 1.63, "ωB97M-V": 1.64, "Hartree–Fock": 1.64, "MP2": 1.64, "CCSD(T)": 1.64, "ZBL": 1.69, "Kr–C": 1.61, "Molière": 1.9}, "formulas'_errors_in_%_of_r²SCAN's_area": {"ZBL": 3.6, "Kr–C": -1.5, "Molière": 16.5}, "nuclear_stopping": {"Zn on Cs": {"energy_in_the_laboratory_eV": 1492, "eV_Å²": {"r²SCAN": 1080.0, "ZBL": 1110.0}}, "Cs on Zn": {"energy_in_the_laboratory_eV": 3033, "eV_Å²": {"r²SCAN": 2190.0, "ZBL": 2270.0}}}}, {"energy_eV": 3000, "area_Å²": {"r²SCAN": 0.86, "LDA": 0.857, "PBE0": 0.859, "ωB97M-V": 0.86, "Hartree–Fock": 0.862, "MP2": 0.862, "CCSD(T)": 0.862, "ZBL": 0.887, "Kr–C": 0.85, "Molière": 1.0}, "formulas'_errors_in_%_of_r²SCAN's_area": {"ZBL": 3.2, "Kr–C": -1.1, "Molière": 16.3}, "nuclear_stopping": {"Zn on Cs": {"energy_in_the_laboratory_eV": 4476, "eV_Å²": {"r²SCAN": 1700.0, "ZBL": 1760.0}}, "Cs on Zn": {"energy_in_the_laboratory_eV": 9098, "eV_Å²": {"r²SCAN": 3460.0, "ZBL": 3570.0}}}}]}, "electronic_states": {"about": "In r²SCAN. The screening is the energy as a share of the bare nuclei's repulsion. The spin is the excess of electrons with one spin over those with the other, or 2S. Where S² is well over S(S + 1), the determinant mixes several spin states, and its spin needn't be the true ground state's. Other methods' spins are given where their lowest configuration's differs. A dipole is positive if the second atom's end is. The next configuration's energy is over the lowest's, and is given only where one that was run lies within 1 eV. It has to differ in its numbers of σ, π, δ or φ electrons, or of doubly filled orbitals.", "values": [{"distance_Å": 0.3, "screening": 0.124, "electrons": "32 σ, 36 π, 13 δ, 4 φ", "spin": 1, "S²": 0.75, "highest_filled_level_eV": -2.32, "dipole_D": -0.47, "starts_tried": 12}, {"distance_Å": 0.35, "screening": 0.0974, "electrons": "32 σ, 36 π, 13 δ, 4 φ", "spin": 1, "S²": 0.75, "highest_filled_level_eV": -2.35, "dipole_D": -0.14, "starts_tried": 10}, {"distance_Å": 0.4, "screening": 0.0782, "electrons": "32 σ, 36 π, 13 δ, 4 φ", "spin": 1, "S²": 0.75, "highest_filled_level_eV": -1.74, "dipole_D": -0.24, "starts_tried": 21}, {"distance_Å": 0.45, "screening": 0.0619, "electrons": "33 σ, 36 π, 14 δ, 2 φ", "spin": 5, "S²": 8.76, "highest_filled_level_eV": -3.69, "dipole_D": -0.13, "starts_tried": 22}, {"distance_Å": 0.5, "screening": 0.0494, "electrons": "34 σ, 36 π, 14 δ, 1 φ", "spin": 3, "S²": 3.75, "highest_filled_level_eV": -3.95, "dipole_D": -1.25, "next_configuration_eV": 0.91, "starts_tried": 30}, {"distance_Å": 0.6, "screening": 0.033, "electrons": "34 σ, 37 π, 14 δ", "spin": 3, "S²": 3.76, "highest_filled_level_eV": -2.79, "dipole_D": 0.16, "next_configuration_eV": 0.41, "starts_tried": 28}, {"distance_Å": 0.7, "screening": 0.0228, "electrons": "36 σ, 36 π, 13 δ", "spin": 1, "S²": 0.75, "highest_filled_level_eV": -2.75, "dipole_D": 1.21, "next_configuration_eV": 0.0, "starts_tried": 23}, {"distance_Å": 0.8, "screening": 0.0157, "electrons": "36 σ, 37 π, 12 δ", "spin": 1, "S²": 0.82, "highest_filled_level_eV": -2.45, "dipole_D": 1.96, "next_configuration_eV": 0.32, "starts_tried": 19}, {"distance_Å": 0.9, "screening": 0.0108, "electrons": "36 σ, 37 π, 12 δ", "spin": 1, "S²": 0.78, "highest_filled_level_eV": -2.43, "dipole_D": 2.69, "next_configuration_eV": 0.68, "starts_tried": 14}, {"distance_Å": 1.0, "screening": 0.00748, "electrons": "36 σ, 37 π, 12 δ", "spin": 1, "S²": 0.77, "highest_filled_level_eV": -2.49, "dipole_D": 3.82, "next_configuration_eV": 0.79, "starts_tried": 15}, {"distance_Å": 1.1, "screening": 0.00532, "electrons": "36 σ, 37 π, 12 δ", "spin": 1, "S²": 0.77, "highest_filled_level_eV": -2.57, "dipole_D": 4.73, "next_configuration_eV": 0.72, "starts_tried": 14}, {"distance_Å": 1.2, "screening": 0.00386, "electrons": "36 σ, 37 π, 12 δ", "spin": 1, "S²": 0.77, "highest_filled_level_eV": -2.61, "dipole_D": 5.39, "next_configuration_eV": 0.63, "starts_tried": 14}, {"distance_Å": 1.3, "screening": 0.00285, "electrons": "36 σ, 37 π, 12 δ", "spin": 1, "S²": 0.77, "highest_filled_level_eV": -2.63, "dipole_D": 5.87, "spin_in_other_methods": {"Hartree–Fock": 3}, "next_configuration_eV": 0.57, "starts_tried": 14}, {"distance_Å": 1.4, "screening": 0.00213, "electrons": "36 σ, 37 π, 12 δ", "spin": 1, "S²": 0.77, "highest_filled_level_eV": -2.62, "dipole_D": 6.23, "spin_in_other_methods": {"Hartree–Fock": 3}, "next_configuration_eV": 0.56, "starts_tried": 14}, {"distance_Å": 1.5, "screening": 0.0016, "electrons": "36 σ, 37 π, 12 δ", "spin": 1, "S²": 0.76, "highest_filled_level_eV": -2.58, "dipole_D": 6.5, "spin_in_other_methods": {"Hartree–Fock": 3}, "next_configuration_eV": 0.6, "starts_tried": 14}, {"distance_Å": 1.6, "screening": 0.00121, "electrons": "36 σ, 37 π, 12 δ", "spin": 1, "S²": 0.76, "highest_filled_level_eV": -2.53, "dipole_D": 6.69, "spin_in_other_methods": {"Hartree–Fock": 3}, "next_configuration_eV": 0.68, "starts_tried": 14}, {"distance_Å": 1.8, "screening": 0.000715, "electrons": "36 σ, 37 π, 12 δ", "spin": 1, "S²": 0.76, "highest_filled_level_eV": -2.37, "dipole_D": 6.92, "next_configuration_eV": 0.9, "starts_tried": 14}, {"distance_Å": 2.0, "screening": 0.00044, "electrons": "36 σ, 37 π, 12 δ", "spin": 1, "S²": 0.76, "highest_filled_level_eV": -2.18, "dipole_D": 7.04, "next_configuration_eV": 0.74, "starts_tried": 14}, {"distance_Å": 2.2, "screening": 0.000279, "electrons": "36 σ, 37 π, 12 δ", "spin": 1, "S²": 0.76, "highest_filled_level_eV": -2.0, "dipole_D": 7.19, "next_configuration_eV": 0.59, "starts_tried": 13}, {"distance_Å": 2.4, "screening": 0.00018, "electrons": "36 σ, 37 π, 12 δ", "spin": 1, "S²": 0.76, "highest_filled_level_eV": -1.85, "dipole_D": 7.41, "next_configuration_eV": 0.44, "starts_tried": 12}, {"distance_Å": 2.6, "screening": 0.000117, "electrons": "36 σ, 37 π, 12 δ", "spin": 1, "S²": 0.76, "highest_filled_level_eV": -1.73, "dipole_D": 7.74, "next_configuration_eV": 0.28, "starts_tried": 11}, {"distance_Å": 2.8, "screening": 7.96e-05, "electrons": "36 σ, 37 π, 12 δ", "spin": 1, "S²": 0.76, "highest_filled_level_eV": -1.64, "dipole_D": 8.14, "next_configuration_eV": 0.1, "starts_tried": 9}, {"distance_Å": 3.0, "screening": 5.12e-05, "electrons": "37 σ, 36 π, 12 δ", "spin": 1, "S²": 0.75, "highest_filled_level_eV": -2.19, "dipole_D": -0.43, "next_configuration_eV": 0.07, "starts_tried": 8}, {"distance_Å": 3.25, "screening": 1.74e-05, "electrons": "37 σ, 36 π, 12 δ", "spin": 1, "S²": 0.75, "highest_filled_level_eV": -2.22, "dipole_D": 0.34, "next_configuration_eV": 0.27, "starts_tried": 8}, {"distance_Å": 3.5, "screening": -2.66e-06, "electrons": "37 σ, 36 π, 12 δ", "spin": 1, "S²": 0.75, "highest_filled_level_eV": -2.25, "dipole_D": 0.89, "next_configuration_eV": 0.45, "starts_tried": 8}, {"distance_Å": 3.75, "screening": -1.34e-05, "electrons": "37 σ, 36 π, 12 δ", "spin": 1, "S²": 0.75, "highest_filled_level_eV": -2.29, "dipole_D": 1.29, "next_configuration_eV": 0.6, "starts_tried": 8}]}, "convergence_with_the_basis": [{"distance_Å": 0.45, "r²SCAN_eV": {"double_zeta": 3327.0, "triple_zeta": 3267.1, "quadruple_zeta": 3254.0}, "triple_over_quadruple_in_%": 0.4}, {"distance_Å": 0.9, "r²SCAN_eV": {"double_zeta": 289.1, "triple_zeta": 284.3, "quadruple_zeta": 283.8}, "triple_over_quadruple_in_%": 0.2}, {"distance_Å": 1.5, "r²SCAN_eV": {"double_zeta": 25.75, "triple_zeta": 25.31, "quadruple_zeta": 25.2}, "triple_over_quadruple_in_%": 0.4}, {"distance_Å": 2.2, "r²SCAN_eV": {"double_zeta": 3.072, "triple_zeta": 3.017, "quadruple_zeta": 2.989}, "triple_over_quadruple_in_%": 1.0}], "against_VASP": {"about": "How close VASP's PAW files can come. These are other runs than those above: r²SCAN without spin and with Fermi smearing of 0.3 eV, for the pair and its atoms, so that both codes treat spin and occupations alike. The values are free energies. VASP had its PBE-made files, a cubic box of 11 Å and the stated cutoff. Its error is against PySCF with all electrons, and includes those of its frozen cores, its overlapping spheres, its cutoff and its box, and that of PySCF's basis. The box's reached 3.5% in tests with Cs, at 3 eV. VASP's error is given as a percentage only where the all-electron repulsion is over 3 eV. A null is a run that didn't converge or finish, as VASP's may not where its spheres overlap far.", "values": [{"distance_Å": 1.0, "all_electrons_eV": 177.5, "VASP_eV": {"Zn and Cs_sv at 400 eV": 219.9, "Zn_sv_GW and Cs_sv_GW at 900 eV": 233.0}, "error_in_%": {"Zn and Cs_sv at 400 eV": 23.9, "Zn_sv_GW and Cs_sv_GW at 900 eV": 31.3}}, {"distance_Å": 1.1, "all_electrons_eV": 114.7, "VASP_eV": {"Zn and Cs_sv at 400 eV": 148.0, "Zn_sv_GW and Cs_sv_GW at 900 eV": 157.1}, "error_in_%": {"Zn and Cs_sv at 400 eV": 29.0, "Zn_sv_GW and Cs_sv_GW at 900 eV": 37.0}}, {"distance_Å": 1.2, "all_electrons_eV": 76.37, "VASP_eV": {"Zn and Cs_sv at 400 eV": 98.73, "Zn_sv_GW and Cs_sv_GW at 900 eV": 105.4}, "error_in_%": {"Zn and Cs_sv at 400 eV": 29.3, "Zn_sv_GW and Cs_sv_GW at 900 eV": 38.0}}, {"distance_Å": 1.3, "all_electrons_eV": 52.01, "VASP_eV": {"Zn and Cs_sv at 400 eV": 65.61, "Zn_sv_GW and Cs_sv_GW at 900 eV": 69.91}, "error_in_%": {"Zn and Cs_sv at 400 eV": 26.1, "Zn_sv_GW and Cs_sv_GW at 900 eV": 34.4}}, {"distance_Å": 1.4, "all_electrons_eV": 35.97, "VASP_eV": {"Zn and Cs_sv at 400 eV": 43.76, "Zn_sv_GW and Cs_sv_GW at 900 eV": 46.17}, "error_in_%": {"Zn and Cs_sv at 400 eV": 21.7, "Zn_sv_GW and Cs_sv_GW at 900 eV": 28.4}}, {"distance_Å": 1.5, "all_electrons_eV": 25.17, "VASP_eV": {"Zn and Cs_sv at 400 eV": 29.55, "Zn_sv_GW and Cs_sv_GW at 900 eV": 30.68}, "error_in_%": {"Zn and Cs_sv at 400 eV": 17.4, "Zn_sv_GW and Cs_sv_GW at 900 eV": 21.9}}, {"distance_Å": 1.6, "all_electrons_eV": 17.82, "VASP_eV": {"Zn and Cs_sv at 400 eV": 20.33, "Zn_sv_GW and Cs_sv_GW at 900 eV": 20.66}, "error_in_%": {"Zn and Cs_sv at 400 eV": 14.1, "Zn_sv_GW and Cs_sv_GW at 900 eV": 15.9}}, {"distance_Å": 1.8, "all_electrons_eV": 9.284, "VASP_eV": {"Zn and Cs_sv at 400 eV": 10.24, "Zn_sv_GW and Cs_sv_GW at 900 eV": 9.953}, "error_in_%": {"Zn and Cs_sv at 400 eV": 10.3, "Zn_sv_GW and Cs_sv_GW at 900 eV": 7.2}}, {"distance_Å": 2.0, "all_electrons_eV": 5.072, "VASP_eV": {"Zn and Cs_sv at 400 eV": 5.506, "Zn_sv_GW and Cs_sv_GW at 900 eV": 5.279}, "error_in_%": {"Zn and Cs_sv at 400 eV": 8.6, "Zn_sv_GW and Cs_sv_GW at 900 eV": 4.1}}, {"distance_Å": 2.2, "all_electrons_eV": 2.844, "VASP_eV": {"Zn and Cs_sv at 400 eV": 3.073, "Zn_sv_GW and Cs_sv_GW at 900 eV": 2.954}}]}, "run_times": ["a free atom's levels in PySCF, in r²SCAN and then Hartree–Fock, to choose its frozen core, 2 runs (1 atoms): 3 to 6 s each on 16 vCPUs (AMD EPYC).", "all-electron runs of a free atom in PySCF: a search of its configurations in r²SCAN, and then LDA, PBE0, ωB97M-V, Hartree–Fock, MP2 and CCSD(T), 2 runs (1 atoms): 11 to 43 s each on 16 vCPUs (AMD EPYC).", "all-electron runs of the pair at each distance in PySCF: a search of its configurations in r²SCAN, and then LDA, PBE0, ωB97M-V, Hartree–Fock, MP2 and CCSD(T) (2 atoms): 3,499 s on 32 vCPUs (AMD EPYC).", "a search of the pair's configurations, in all-electron Hartree–Fock in PySCF (2 atoms): 2,792 s on 16 vCPUs (AMD EPYC).", "all-electron r²SCAN single points without spin in PySCF, of the pair and its atoms (2 atoms): 130 s on 16 vCPUs (AMD EPYC)."]}